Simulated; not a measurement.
{"formula": "NiRu4Al5", "space_group": "P4/mmm", "property": "Bader charges", "method": {"name": "r²SCAN, with Bader's analysis of the density", "program": "our DFT code", "known_error": "In our tests on over 100 crystals, our DFT code's and VASP's mean charges of an element differed by 0.01 e in the median, and by about 0.3 e at most, in perchlorates, where our DFT code's match a calculation with all the electrons."}, "notes": ["Sites are numbered by element in the order of the structure's list, and are given only where an element's atoms differ by 0.05 e or more.", "A Bader charge is not an oxidation state: in a salt it's usually smaller, and in an alloy it also counts how the atoms share the space.", "Our own script averages the atoms' charges, and gives any maximum of the density on a bond between two like atoms of a non-metal or metalloid to those atoms.", "Electrons between the atoms, as in an electride, count as an atom's unless the density has a maximum there."], "structure": {"cell": {"a": 2.979, "c": 14.639}, "sites": [["Ni", "1a", 0, 0, 0], ["Ru", "2g", 0, 0, 0.1932], ["Ru", "2g", 0, 0, 0.3981], ["Al", "1d", 0.5, 0.5, 0.5], ["Al", "2h", 0.5, 0.5, 0.0973], ["Al", "2h", 0.5, 0.5, 0.2965]], "relaxed_in": "r²SCAN", "starting_structure": "a calculated one from the Alexandria database"}, "values": {"mean_charges_e": {"Ni": -1.4, "Ru": -2.18, "Al": 2.02}, "charges_of_unlike_sites_e": {"Ru1": -2.27, "Ru2": -2.09, "Al1": 2.07, "Al2": 1.95, "Al3": 2.07}, "mean_basin_volumes_Å3": {"Ni": 16.9, "Ru": 21.8, "Al": 5.2}}, "ground_state": {"method": "r²SCAN", "program": "our DFT code", "energy_above_hull_meV_per_atom": 31, "magnetic_order": "none"}, "run_times": {"this_property": ["Our DFT code, r²SCAN single point with Bader charges (10 atoms, 676 k-points): 25 s on 4 vCPUs (AMD EPYC)."]}}